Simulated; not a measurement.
{"formula": "CsIrHF6", "space_group": "P1", "property": "Bader charges", "method": {"name": "r²SCAN, with Bader's analysis of the density", "program": "our DFT code", "known_error": "In our tests on over 100 crystals, our DFT code's and VASP's mean charges of an element differed by 0.01 e in the median, and by about 0.3 e at most, in perchlorates, where our DFT code's match a calculation with all the electrons."}, "notes": ["Sites are numbered by element in the order of the structure's list, and are given only where an element's atoms differ by 0.05 e or more.", "A Bader charge is not an oxidation state: in a salt it's usually smaller, and in an alloy it also counts how the atoms share the space.", "Our own script averages the atoms' charges, and gives any maximum of the density on a bond between two like atoms of a non-metal or metalloid to those atoms.", "The values leave out spin–orbit coupling.", "The remaining notes are on the crystal's structure and ground state.", "The magnetic orders were compared without spin–orbit coupling, which is strong on Ir, and can change which is lowest.", "r²SCAN can choose the wrong magnetic order, or give one to a crystal that really has none."], "caution": "The crystal's structure or ground state is in some doubt; see the notes after the results.", "values": {"mean_charges_e": {"Cs": 0.96, "Ir": 2.14, "H": 0.75, "F": -0.64}, "charges_of_unlike_sites_e": {"F1": -0.71, "F2": -0.57, "F3": -0.63, "F4": -0.64, "F5": -0.68, "F6": -0.61}, "mean_basin_volumes_Å3": {"Cs": 35.3, "Ir": 12.6, "H": 0.9, "F": 15.9}}, "structure": {"cell": {"a": 4.885, "b": 6.348, "c": 5.75, "alpha": 74.63, "beta": 73.8, "gamma": 62}, "sites": [["Cs", "1a", 0, 0, 0], ["Ir", "1a", 0.5044, 0.4825, 0.4883], ["H", "1a", 0.8597, 0.6474, 0.6389], ["F", "1a", 0.0276, 0.7216, 0.5751], ["F", "1a", 0.3928, 0.4015, 0.2481], ["F", "1a", 0.4239, 0.244, 0.7435], ["F", "1a", 0.5881, 0.7318, 0.2508], ["F", "1a", 0.6428, 0.5812, 0.7244], ["F", "1a", 0.9339, 0.2493, 0.4162]], "relaxed_in": "r²SCAN", "starting_structure": "a calculated one from the Alexandria database"}, "ground_state": {"method": "r²SCAN", "program": "our DFT code", "energy_above_hull_meV_per_atom": 39, "magnetic_order": "ferromagnetic", "kind_of_order_is_decided_in_this_method": false}, "notes_on_the_results": {"notes": ["The basins leave out 4% of the cell, where the density is under 0.001 electrons per bohr³.", "The remaining notes are on the crystal's structure and ground state.", "The magnetic order is undecided, since the lowest states are too close to rank with confidence.", "Without a U, the gap in r²SCAN of a compound with moments on an open d shell can be several times too narrow."]}, "run_times": {"this_property": ["Our DFT code, r²SCAN single point with Bader charges (9 atoms, 288 k-points, spin-polarised): 57 s on 16 vCPUs (Intel Xeon)."]}}